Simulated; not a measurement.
{"material": "amorphous SiO₂/largely crystalline HfO₂ with an oxide layer of 75% Sr and 25% Ge", "family": "dipole layers between amorphous silica and largely crystalline hafnia", "design": {"dopant": "Ge", "codopant": "Sr", "share": 75}, "added_cations_1e14_per_cm2": {"Ge": 1.81, "Sr": 5.44}, "method": "Learned potentials made this structure. NEP89 quenched the two films, and PET-MAD relaxed them, and then, with every mass set to 25 u, melted the middle of the stack at 5000 K, held it at 3200 K for 4.5 ps, cooled it to 1400 K in 9 ps and then to 100 K, and relaxed it. r²SCAN at 500 eV (PAW, Γ point, dipole correction) then relaxed it for up to 12 steps, towards 0.12 eV/Å. Atoms tagged 0 stayed where the potentials put them, and those tagged 2 moved as one body. The undoped stacks' and crystalline oxides' values were calculated beforehand in the DFT code, with the same PAW files. A threshold shift is the vacuum step of a blank, which is the same stack with a layer of HfO₂, less this stack's.", "check_against_measurements": "This method missed its check: for six elements, differences between mean shifts were 0.32 V off, where 0.25 was allowed and predicting no change gives 0.44. That supports a large change's direction, and not its size. The other quantities are unchecked. No measured shift was compared for Ge. Measured with Sr alone, in other stacks: the most negative of five caps of unknown dose (Kirsch et al., Applied Physics Letters, 2008), whose shifts were 0.25 to 0.6 V in size (Sivasubramani et al., VLSI Symposium 2007).", "limits": "There is no silicon channel, gate metal or fixed charge, and the layer was put at the interface by hand. The potentials have no explicit long-range electrostatics. PET-MAD's energies favour large dipoles more than r²SCAN's do, so it probably exaggerates differences between layers. The slab's free faces can set its gap. The melt's height is fixed by an assumed volume for each oxide, which the added thickness mostly repeats.", "note": "This is one small glass. Its step scatters from glass to glass by 0.6 to 1.2 V, depending on the layer, so only the mean of many is a prediction. A state's shares are as the DFT code divides it among the atoms, and another division would give other shares.", "zero_of_the_shifts": "The blank only adds HfO₂ to HfO₂, which should shift nothing, yet its vacuum step lies 0.26 ± 0.05 V from that of the stack with no layer, for an unknown cause. So the zero of these shifts is unsure by about that much, and those from the blank were mostly more negative than the measured ones.", "threshold_shift_of_all_cells_V": {"mean": -0.923, "standard_error": 0.083, "cells": 128, "mean_from_the_stack_with_no_layer": -0.659}, "r2SCAN": {"vacuum_step_hafnia_less_silica_eV": -0.296, "slab_gap_eV": 4.085, "highest_filled_state_shares": {"O": 0.95, "Si": 0.0, "Hf": 0.04, "Sr": 0.01, "Ge": 0.0}, "lowest_empty_state_shares": {"O": 0.65, "Si": 0.08, "Hf": 0.11, "Sr": 0.07, "Ge": 0.09}, "threshold_shift_V": -0.999, "largest_force_left_eV_per_angstrom": 0.078, "dopants": {"Ge": {"effective_coordination_number": 3.89, "oxygen_bond_angstrom": 1.757, "share_of_its_oxygens_on_Si": 0.25, "share_of_its_oxygens_on_Hf": 0.75}, "Sr": {"effective_coordination_number": 5.42, "oxygen_bond_angstrom": 2.511, "share_of_its_oxygens_on_Si": 0.3, "share_of_its_oxygens_on_Hf": 0.77}}, "Si_O_Si_bridges": 45, "oxygens_on_one_Si": 6, "O_O_bonds": 0}, "structure_from_the_learned_potentials": {"cell_angstrom": [10.5, 10.5, 29.0], "elements": "O O Si O O O O Si O O O Si O O O Si O Si Si O O O O O O O Si O Si Si O O O Si O O Si O Si O Si O O O O Si O O Si O Si O O O O Si O O Si O O Si Si O O Si Si O Si Si O O O O Hf O O O O O O O O O Hf Hf O Hf Hf O O Hf O Hf O O O Hf O Hf Hf O O O O O O Hf Hf O O O Hf Hf O O Hf O Hf O O Hf O O O Hf O O O O Hf Hf O Hf O O O Hf O O O O Hf Hf O O Sr Sr O Sr O O O O Sr Sr Ge O O Sr Ge O", "tags": "100010011000011001001011001001101010111110011001111100111000010011110011221211122212221211122112112121212221221112121211222212211112221121112121111111111111111111", "positions_angstrom": [[6.497, 9.188, 9.869], [10.329, 9.98, 5.441], [3.38, 1.358, 6.144], [6.757, 5.049, 8.338], [0.512, 9.437, 10.146], [6.169, 8.656, 5.64], [4.841, 9.188, 7.823], [3.611, 8.745, 11.883], [3.094, 4.628, 11.641], [3.032, 5.545, 5.216], [8.821, 7.913, 5.517], [7.364, 7.682, 6.184], [7.902, 3.769, 6.369], [8.404, 7.523, 10.285], [3.044, 2.242, 10.401], [0.332, 0.782, 6.259], [10.494, 8.426, 7.549], [4.104, 2.105, 9.166], [10.331, 9.633, 8.638], [9.469, 2.91, 8.365], [8.928, 5.042, 9.843], [4.723, 3.605, 8.965], [3.271, 7.128, 11.864], [5.134, 0.879, 9.546], [10.488, 4.592, 6.661], [1.016, 7.548, 5.25], [9.971, 3.857, 9.586], [3.54, 8.05, 5.878], [9.413, 3.357, 6.804], [4.177, 5.82, 11.537], [1.78, 10.36, 14.958], [0.295, 0.471, 7.863], [10.057, 2.954, 10.915], [10.304, 8.426, 5.919], [4.619, 8.885, 13.144], [1.853, 0.997, 5.823], [0.73, 9.76, 11.744], [10.474, 6.326, 11.547], [3.054, 2.978, 11.873], [8.398, 4.097, 15.577], [0.079, 2.312, 12.284], [9.912, 2.078, 5.937], [6.963, 6.157, 5.88], [4.912, 5.935, 10.094], [0.894, 4.528, 9.134], [3.625, 4.202, 5.982], [1.872, 6.428, 7.381], [6.138, 4.453, 17.229], [7.79, 8.52, 9.202], [4.071, 9.113, 10.388], [5.775, 4.66, 9.53], [0.083, 0.71, 12.108], [3.558, 1.579, 7.751], [3.666, 2.724, 5.292], [7.011, 3.574, 13.377], [5.1, 9.753, 9.327], [1.575, 2.834, 12.583], [4.324, 0.111, 5.677], [2.386, 6.914, 5.897], [5.187, 4.408, 6.349], [7.48, 7.823, 7.784], [9.032, 6.204, 10.989], [4.714, 9.126, 6.222], [2.556, 3.998, 7.205], [0.179, 8.79, 12.967], [8.194, 2.998, 14.348], [6.744, 4.746, 12.273], [6.498, 4.014, 10.839], [6.7, 4.818, 6.726], [1.29, 4.928, 7.617], [9.654, 2.839, 13.559], [8.761, 9.782, 8.948], [6.405, 5.735, 23.72], [1.155, 8.489, 21.959], [2.242, 6.02, 16.417], [1.146, 5.761, 21.768], [0.958, 7.552, 15.422], [6.798, 1.692, 19.684], [6.432, 9.429, 15.159], [4.658, 8.491, 21.948], [4.657, 0.516, 21.763], [6.405, 0.485, 23.715], [0.651, 2.132, 18.713], [2.902, 5.736, 23.714], [9.907, 9.609, 22.257], [8.153, 1.772, 23.352], [4.429, 0.015, 18.138], [8.153, 7.021, 23.35], [3.229, 0.317, 16.365], [3.878, 8.693, 16.408], [2.845, 1.682, 19.968], [4.655, 1.774, 23.346], [4.653, 3.24, 21.957], [3.56, 8.602, 18.535], [6.615, 6.583, 15.364], [9.904, 8.174, 23.784], [8.407, 1.152, 17.622], [7.959, 0.031, 19.419], [6.402, 8.176, 23.772], [4.884, 1.115, 19.744], [4.654, 7.026, 23.341], [1.982, 7.182, 18.304], [6.402, 2.926, 23.781], [6.669, 4.892, 19.966], [1.15, 3.237, 21.957], [9.902, 5.732, 23.72], [8.161, 8.486, 21.959], [8.388, 6.182, 19.769], [9.9, 4.356, 22.25], [9.901, 2.924, 23.777], [3.668, 6.39, 15.009], [3.528, 4.826, 17.41], [2.498, 3.168, 18.588], [2.901, 4.357, 22.25], [1.009, 4.718, 17.964], [2.908, 8.175, 23.771], [5.071, 7.897, 15.004], [9.908, 0.483, 23.729], [1.259, 0.451, 19.594], [4.594, 2.999, 18.912], [2.902, 2.925, 23.777], [2.908, 9.608, 22.246], [8.16, 0.51, 21.772], [4.656, 5.761, 21.764], [9.72, 4.71, 20.059], [1.153, 1.772, 23.349], [2.909, 0.484, 23.714], [2.586, 2.206, 16.802], [6.291, 9.733, 20.159], [1.555, 4.622, 15.26], [7.895, 10.304, 16.187], [6.404, 4.357, 22.251], [8.151, 3.232, 21.957], [1.151, 7.023, 23.348], [7.768, 1.536, 14.834], [7.942, 9.178, 17.864], [8.152, 5.76, 21.768], [1.063, 5.853, 19.601], [4.607, 1.17, 15.35], [2.852, 9.515, 20.177], [1.15, 0.514, 21.768], [4.212, 2.551, 12.845], [6.411, 9.609, 22.246], [4.888, 5.074, 18.97], [8.369, 5.942, 17.725], [9.905, 10.058, 19.982], [0.308, 2.818, 16.247], [10.316, 8.452, 17.678], [5.366, 5.564, 12.64], [4.218, 3.558, 15.344], [9.632, 9.641, 15.523], [10.04, 7.234, 19.712], [2.323, 9.696, 12.063], [7.976, 5.755, 12.193], [5.714, 0.705, 13.421], [8.082, 3.255, 18.6], [7.319, 5.417, 16.407], [2.836, 4.743, 20.03], [4.774, 7.064, 18.807], [1.368, 6.016, 13.27], [0.599, 9.124, 14.687], [1.77, 9.97, 17.878]]}, "structure_after_r2SCAN": {"cell_angstrom": [10.5, 10.5, 29.0], "elements": "O O Si O O O O Si O O O Si O O O Si O Si Si O O O O O O O Si O Si Si O O O Si O O Si O Si O Si O O O O Si O O Si O Si O O O O Si O O Si O O Si Si O O Si Si O Si Si O O O O Hf O O O O O O O O O Hf Hf O Hf Hf O O Hf O Hf O O O Hf O Hf Hf O O O O O O Hf Hf O O O Hf Hf O O Hf O Hf O O Hf O O O Hf O O O O Hf Hf O Hf O O O Hf O O O O Hf Hf O O Sr Sr O Sr O O O O Sr Sr Ge O O Sr Ge O", "tags": "100010011000011001001011001001101010111110011001111100111000010011110011221211122212221211122112112121212221221112121211222212211112221121112121111111111111111111", "positions_angstrom": [[6.493, 9.218, 9.861], [10.329, 9.98, 5.441], [3.38, 1.358, 6.144], [6.757, 5.049, 8.338], [0.536, 9.427, 10.099], [6.169, 8.656, 5.64], [4.841, 9.188, 7.823], [3.587, 8.768, 11.787], [3.087, 4.651, 11.579], [3.032, 5.545, 5.216], [8.821, 7.913, 5.517], [7.364, 7.682, 6.184], [7.902, 3.769, 6.369], [8.408, 7.564, 10.26], [2.997, 2.252, 10.344], [0.332, 0.782, 6.259], [10.494, 8.426, 7.549], [4.099, 2.114, 9.16], [10.331, 9.633, 8.638], [9.469, 2.91, 8.365], [8.905, 5.069, 9.775], [4.723, 3.605, 8.965], [3.225, 7.163, 11.749], [5.147, 0.904, 9.537], [10.488, 4.592, 6.661], [1.016, 7.548, 5.25], [9.96, 3.886, 9.568], [3.54, 8.05, 5.878], [9.413, 3.357, 6.804], [4.149, 5.86, 11.467], [1.784, 10.445, 14.751], [0.295, 0.471, 7.863], [10.04, 2.999, 10.897], [10.304, 8.426, 5.919], [4.643, 8.897, 12.993], [1.853, 0.997, 5.823], [0.739, 9.785, 11.682], [10.514, 6.33, 11.386], [3.058, 3.001, 11.812], [8.451, 4.106, 15.48], [0.094, 2.324, 12.232], [9.912, 2.078, 5.937], [6.963, 6.157, 5.88], [4.881, 5.964, 10.02], [0.895, 4.533, 9.126], [3.625, 4.202, 5.982], [1.872, 6.428, 7.381], [6.189, 4.517, 17.027], [7.784, 8.552, 9.188], [4.021, 9.144, 10.291], [5.758, 4.68, 9.517], [0.069, 0.727, 12.02], [3.558, 1.579, 7.751], [3.666, 2.724, 5.292], [7.003, 3.673, 13.342], [5.103, 9.782, 9.306], [1.596, 2.817, 12.535], [4.324, 0.111, 5.677], [2.386, 6.914, 5.897], [5.187, 4.408, 6.349], [7.48, 7.823, 7.784], [9.042, 6.23, 10.92], [4.714, 9.126, 6.222], [2.556, 3.998, 7.205], [0.181, 8.788, 12.855], [8.194, 3.028, 14.26], [6.745, 4.836, 12.237], [6.499, 4.072, 10.821], [6.7, 4.818, 6.726], [1.29, 4.928, 7.617], [9.656, 2.84, 13.486], [8.757, 9.809, 8.921], [6.459, 5.783, 23.466], [1.209, 8.537, 21.706], [2.276, 6.04, 16.241], [1.2, 5.81, 21.514], [1.0, 7.615, 15.279], [6.843, 1.751, 19.451], [6.474, 9.426, 14.954], [4.713, 8.539, 21.694], [4.711, 0.564, 21.509], [6.459, 0.533, 23.462], [0.704, 2.163, 18.452], [2.956, 5.785, 23.46], [9.961, 9.657, 22.003], [8.207, 1.82, 23.099], [4.479, 0.066, 17.885], [8.208, 7.069, 23.096], [3.281, 0.364, 16.138], [3.91, 8.736, 16.171], [2.898, 1.728, 19.722], [4.709, 1.822, 23.092], [4.707, 3.288, 21.703], [3.62, 8.646, 18.285], [6.675, 6.574, 15.105], [9.958, 8.222, 23.531], [8.451, 1.18, 17.415], [8.009, 0.092, 19.204], [6.456, 8.224, 23.518], [4.93, 1.161, 19.501], [4.708, 7.074, 23.087], [2.025, 7.226, 18.09], [6.456, 2.974, 23.527], [6.726, 4.939, 19.729], [1.204, 3.285, 21.703], [9.956, 5.78, 23.466], [8.215, 8.534, 21.706], [8.433, 6.24, 19.543], [9.954, 4.404, 21.996], [9.955, 2.972, 23.524], [3.695, 6.414, 14.814], [3.582, 4.851, 17.191], [2.552, 3.208, 18.348], [2.955, 4.405, 21.996], [1.064, 4.754, 17.739], [2.962, 8.224, 23.517], [5.115, 7.901, 14.814], [9.962, 0.532, 23.475], [1.317, 0.497, 19.35], [4.648, 3.042, 18.662], [2.956, 2.973, 23.523], [2.962, 9.656, 21.992], [8.214, 0.558, 21.518], [4.71, 5.809, 21.51], [9.767, 4.759, 19.806], [1.207, 1.82, 23.095], [2.963, 0.532, 23.46], [2.656, 2.26, 16.549], [6.325, 9.79, 19.902], [1.537, 4.683, 15.07], [7.905, 10.32, 16.011], [6.459, 4.405, 21.997], [8.205, 3.281, 21.703], [1.206, 7.071, 23.095], [7.735, 1.562, 14.681], [7.972, 9.2, 17.671], [8.206, 5.808, 21.514], [1.101, 5.889, 19.375], [4.68, 1.189, 15.139], [2.923, 9.562, 19.923], [1.204, 0.562, 21.514], [4.276, 2.586, 12.706], [6.465, 9.657, 21.992], [4.928, 5.116, 18.773], [8.435, 6.042, 17.498], [9.966, 10.1, 19.733], [0.378, 2.813, 16.015], [10.354, 8.503, 17.504], [5.362, 5.663, 12.556], [4.35, 3.591, 15.184], [9.65, 9.695, 15.346], [10.087, 7.277, 19.509], [2.329, 9.747, 11.998], [8.004, 5.812, 12.142], [5.781, 0.694, 13.228], [8.147, 3.304, 18.366], [7.378, 5.476, 16.219], [2.888, 4.791, 19.789], [4.828, 7.098, 18.516], [1.349, 6.093, 13.164], [0.629, 9.177, 14.557], [1.82, 10.015, 17.634]]}, "run_times": ["melt and quench of 2 cells with the learned potential PET-MAD, 64 runs (162 atoms): 2,434 to 6,188 s each on 4 vCPUs (AMD EPYC, Intel Xeon).", "r²SCAN relaxation, 128 runs (162 atoms): 106 to 1,242 s each on 16 vCPUs (AMD EPYC, Intel Xeon).", "HSE06 single point, 4 runs (162 atoms): 413 to 866 s each on 16 vCPUs (AMD EPYC, Intel Xeon)."]}